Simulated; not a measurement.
{"formula": "Sc3PdAu2", "space_group": "P4/mmm", "property": "electric field gradients and quadrupole couplings", "method": {"name": "r²SCAN", "program": "our DFT code", "known_error": "These runs use's own PAW data, which differ from the ground state's."}, "notes": ["The gradients are for atoms at rest. Vzz is the tensor's principal value of largest size. A coupling is the size of eQVzz/h, for the isotope's tabulated quadrupole moment Q (Stone, IAEA, INDC(NDS)-0833, 2021). A site's number counts its element's sites in the structure's order.", "Spin–orbit coupling is left out, which can move the gradients at and beside Au. In our tests it moved some heavy elements' by next to nothing, and Bi's in Bi₂Se₃ by over half."], "caution": "Some of these results are doubtful; see the notes after them.", "values": {"sites": {"Sc1": {"Vzz_1e21_V_per_m2": null}, "Sc2": {"Vzz_1e21_V_per_m2": 0.29, "asymmetry": 0.0, "isotope": "45Sc", "quadrupole_coupling_size_MHz": 1.52, "highest_NQR_line_MHz": 0.325}, "Pd": {"Vzz_1e21_V_per_m2": -0.43, "asymmetry": 0.0, "isotope": "105Pd", "quadrupole_coupling_size_MHz": 6.88, "highest_NQR_line_MHz": 2.06}, "Au": {"Vzz_1e21_V_per_m2": -1.43, "asymmetry": 0.0, "Vzz_axis": "along c", "isotope": "197Au", "quadrupole_coupling_size_MHz": 18.9, "highest_NQR_line_MHz": 9.44}}}, "structure": {"cell": {"a": 3.36, "c": 10.033}, "sites": [["Sc", "1a", 0, 0, 0], ["Sc", "2g", 0, 0, 0.3398], ["Pd", "1d", 0.5, 0.5, 0.5], ["Au", "2h", 0.5, 0.5, 0.1722]], "relaxed_in": "r²SCAN", "starting_structure": "a calculated one from the Alexandria database"}, "ground_state": {"method": "r²SCAN", "program": "our DFT code", "energy_above_hull_meV_per_atom": 6, "magnetic_order": "none"}, "notes_on_the_results": {"notes": ["In 10²¹ V/m², Vzz comes out as −0.2 (asymmetry 0.00) at Sc1. That isn't given as a value, since it changes much with the k-points.", "At Au, a coarser mesh of k-points changes the gradient by 17%.", "By Löwdin's projections in our DFT code, Au's d orbitals hold 9.60 electrons, and dxy + dx²−y² − (dxz + dyz)/2 − dz² is 0.00, with z along the axis of Vzz. These counts move charge from anions to cations, so they compare only between sites with like neighbours, and to about 0.03 electron. A positive imbalance makes Vzz more positive, but uneven p orbitals, which aren't counted, often outweigh it.", "The gradient at Pd is what is left of large parts that cancel. In our repeats of gradients over 0.3 × 10²¹ V/m² that passed our other checks, our DFT code's and VASP's sizes differed by over a quarter at 3 of 36 sites of Pd.", "The gradient at Au is less sure than the known error says. Those of linear gold(I) were 11 to 38% too small, and those of square-planar gold(III) up to 1.9 mm/s off, most of all where the measured one is near zero.", "At Sc2 and Pd, a coarser mesh of k-points may change the gradient by up to a quarter, or by 0.04 × 10²¹ V/m² where it is small."]}, "run_times": {"this_property": ["Our DFT code, r²SCAN single point with electric field gradients (6 atoms, 3,468 k-points): 94 s on 4 vCPUs (Intel Xeon).", "Our DFT code, r²SCAN single point with electric field gradients on a coarser k-mesh as a check (6 atoms, 1,600 k-points): 25 s on 4 vCPUs (Intel Xeon).", "Our DFT code, r²SCAN single point (6 atoms, 768 k-points): 20 s on 4 vCPUs (AMD EPYC).", "Together these used 9.3 vCPU-minutes."]}}